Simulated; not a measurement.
{"reaction": "TiCl3(NEt2) → TiCl2(NEt2) + Cl", "what": "Loss of Cl from trichloro(diethylamido)titanium as a radical, in the gas", "ligands": {"NEt2": "diethylamido"}, "about": "Each species is calculated as one uncharged molecule in vacuum, in its lowest form found, whatever its form in a real solid, liquid or vapour. Molecules are chosen to fill series, and some have never been made.", "series": ["Loss of Cl from MCl3(NEt2) as a radical, in the gas", "Loss of X from Ti(NEt2)X3 as a radical, in the gas", "Loss of Cl from TiCl3Z as a radical, in the gas"], "method": {"program": "The DFT code, in Gaussian basis sets, with all electrons and scalar relativity (X2C).", "structures": "Shapes, conformers and spins were searched with the learned potential OrbMol-v2. The lowest few of each spin were then relaxed in PBE0-D3(BJ), which also gave the harmonic vibrations. That used x2c-TZVPPall on C and H, and the energies' basis on other atoms.", "energies": "Single points on those structures, each with a search for lower electronic states, in x2c-TZVPPall (quadruple zeta from K on) with added diffuse functions, and with no counterpoise correction. Open shells are unrestricted, and so is a singlet where that lowers it. Each species has the spin that is lowest in ωB97M-V, which is the main method. ωB97M(2) is a double hybrid. Its second-order term can fail badly for a partly filled d shell, above all in the first row.", "CCSD(T)": "On restricted Hartree–Fock orbitals, in x2c-TZVPPall, plus MP2's change on going to x2c-QZVPPall with added diffuse functions. Hf to Hg instead have cc-pwCVTZ-PP and cc-pwCVQZ-PP, with core potentials. The valence is correlated, with any shells just under it, and the rest is frozen. It isn't extrapolated to a complete basis.", "thermal_terms": "An ideal gas at 1 bar, of rigid rotors with PBE0-D3(BJ)'s unscaled harmonic vibrations. The entropy of modes under about 100 cm⁻¹ is damped by Grimme's formula. Only one conformer counts, so entropies and free energies of floppy molecules are rough. All the methods share these terms, and the spin–orbit shift.", "charges_and_bond_orders": "Intrinsic charges and spin populations come from the DFT code's own form of intrinsic atomic orbitals, and bond orders are Wiberg–Mayer indices in similar orbitals.", "spin_orbit_coupling": "Only degenerate radicals' first-order lowering is counted, from their PBE0 orbitals, or for a free atom from the DFT code's built-in PBE atom."}, "check_against_measurements": "On 30 measured transition metals' bond enthalpies (nearly all to F, Cl or methyl, and none of them to Zr or Hf), ωB97M-V is off by a mean of 18 kJ/mol (4.8%), and passes the marks that were set beforehand. Its changes between like molecules are 23% off, and 47 of the 49 clear ones have the right sign. The other methods' mean errors are PBE0-D3(BJ) 3.7%, r²SCAN-D4 6.2%, ωB97M(2) 5.3%, CCSD(T) 3.8% on 25. CCSD(T)'s leaves out 1 case with a free Cu atom or opposed spins, withheld by a rule made after this check showed that such values can be far off.", "check_of_the_search": "Of 139 random reactions that were searched again, with 2.5 times the effort and other random starts, 0 of 263 species and 2 of 32 saddles came out over 4 kJ/mol lower. The largest fall in a barrier was 41 kJ/mol (13%). The reaction enthalpies moved by a mean of 0.1 kJ/mol (0.04%). That leaves out 1 whose repeat hadn't ended.", "products_less_reactants": {"enthalpy_at_298_K_kJ_per_mol": {"ωB97M-V": 388.1, "PBE0-D3(BJ)": 400.5, "r²SCAN-D4": 430.5, "ωB97M(2)": 413.1, "CCSD(T)": 410.5}, "agreement": "The 5 values agree on its sign. They span 42 kJ/mol, or 11% of ωB97M-V's.", "its_parts_kJ_per_mol": {"ωB97M-V electronic energy": 394.6, "spin–orbit shift": -3.7, "PBE0-D3(BJ) zero-point energy": -5.5, "heating to 298 K": 2.7}, "PBE0-D3(BJ)_entropy_at_298_K_J_per_mol_K": 141, "ωB97M-V_Gibbs_energy_at_1_bar_kJ_per_mol": {"298 K": 346, "500 K": 318, "700 K": 290}, "D3(BJ)_dispersion's_part_of_PBE0's_value_kJ_per_mol": 12.4}, "the_broken_bond_in_PBE0-D3(BJ)": {"ligand": "Cl", "distances_Å": {"Ti–Cl": 2.21}, "bond_order": 0.93, "relaxed_force_constant_N_per_m": 227, "ligand's_intrinsic_charge_e": -0.4, "ligand's_Bader_charge_e": -0.6, "electronic_energy_to_part_the_unrelaxed_fragments_kJ_per_mol": 440, "their_relaxation_afterwards_kJ_per_mol": {"the rest": -33, "the ligand": 0}}, "ceilings_on_the_rate": {"method": "A rough ceiling, as no path was searched: the equilibrium constant, times the rate at which the two products would rejoin if every collision of hard spheres 5 Å across did so, and at most kT/h. A barrier to rejoining, a change of spin or the need to line up makes the real rate lower, perhaps by powers of ten. It's the forward rate alone, in the high-pressure limit, so a small molecule at a reactor's pressure can be far slower, and a surface far faster. The rates aren't checked against measurements, and an error of 10 kJ/mol changes one 8-fold at 300 °C. The methods share their entropies, whose error can be tenfold too, and isn't in the spread.", "200 °C": {"log10_of_the_rate_per_s": {"ωB97M-V": -25.7, "PBE0-D3(BJ)": -27.0, "r²SCAN-D4": -30.3, "ωB97M(2)": -28.4, "CCSD(T)": -28.1}, "spread_across_methods_in_powers_of_ten": 4.7, "in_ωB97M-V": {"set_by": "the products' parting", "ΔH_kJ_per_mol": 388, "log10_of_the_prefactor_of_exp(−ΔH/RT)_per_s": 17.2}}, "300 °C": {"log10_of_the_rate_per_s": {"ωB97M-V": -18.2, "PBE0-D3(BJ)": -19.3, "r²SCAN-D4": -22.1, "ωB97M(2)": -20.5, "CCSD(T)": -20.3}, "spread_across_methods_in_powers_of_ten": 3.9, "in_ωB97M-V": {"set_by": "the products' parting", "ΔH_kJ_per_mol": 388, "log10_of_the_prefactor_of_exp(−ΔH/RT)_per_s": 17.1}}, "400 °C": {"log10_of_the_rate_per_s": {"ωB97M-V": -13.0, "PBE0-D3(BJ)": -14.0, "r²SCAN-D4": -16.3, "ωB97M(2)": -14.9, "CCSD(T)": -14.7}, "spread_across_methods_in_powers_of_ten": 3.3, "in_ωB97M-V": {"set_by": "the products' parting", "ΔH_kJ_per_mol": 388, "log10_of_the_prefactor_of_exp(−ΔH/RT)_per_s": 17.1}}}, "species": [{"species": "TiCl3(NEt2)", "name": "trichloro(diethylamido)titanium", "formula": "C4H10Cl3NTi", "spin": "singlet", "starts_relaxed": {"by the learned potential": 32, "by DFT, until clearly higher": 3}, "in_PBE0-D3(BJ)": {"bonds_to_the_centre": [{"ligand": "Cl", "count": 1, "distances_Å": {"Ti–Cl": 2.19}, "bond_order": 1.01, "relaxed_force_constant_N_per_m": 241, "ligand's_intrinsic_charge_e": -0.36}, {"ligand": "Cl", "count": 2, "distances_Å": {"Ti–Cl": 2.209}, "bond_order": 0.93, "relaxed_force_constant_N_per_m": 229, "ligand's_intrinsic_charge_e": -0.4}, {"ligand": "NEt2", "count": 1, "distances_Å": {"Ti–N": 1.82}, "bond_order": 1.22, "relaxed_force_constant_N_per_m": 397, "ligand's_intrinsic_charge_e": -0.07}], "angles_degrees": {"Cl–Ti–Cl": [111, 112], "Cl–Ti–N": [107, 108]}, "centre's_charge_e": {"intrinsic": 1.22, "Bader": 2.07}, "dipole_moment_D": 4.53, "highest_filled_level_eV": -7.56, "orbital_gap_eV": 4.82, "zero_point_energy_kJ_per_mol": 376.6, "entropy_at_298_K_J_per_mol_K": 488, "strongest_harmonic_infrared_bands_[cm⁻¹,km/mol]": [[404, 58], [469, 84], [488, 136], [511, 67], [3139, 66]], "atoms_Å": "Ti 0.000 0.000 0.000; Cl 0.101 1.144 1.865; Cl -1.415 -1.686 0.182; Cl -0.526 1.285 -1.719; C 3.320 -2.006 0.981; C 2.889 -0.644 0.463; N 1.658 -0.689 -0.303; C 1.661 -1.443 -1.551; C 2.588 -0.869 -2.604; H 3.561 -2.694 0.170; H 4.213 -1.898 1.598; H 2.533 -2.454 1.589; H 3.681 -0.207 -0.155; H 2.732 0.037 1.299; H 0.637 -1.453 -1.947; H 1.894 -2.492 -1.339; H 2.335 0.171 -2.811; H 3.632 -0.918 -2.291; H 2.494 -1.437 -3.531"}}, {"species": "TiCl2(NEt2)", "name": "dichloro(diethylamido)titanium", "formula": "C4H10Cl2NTi", "spin": "doublet", "⟨S²⟩_in_ωB97M-V": 0.755, "starts_relaxed": {"by the learned potential": 32, "by DFT, until clearly higher": 3}, "in_PBE0-D3(BJ)": {"bonds_to_the_centre": [{"ligand": "Cl", "count": 2, "distances_Å": {"Ti–Cl": 2.23}, "bond_order": 0.88, "relaxed_force_constant_N_per_m": 208, "ligand's_intrinsic_charge_e": -0.47}, {"ligand": "NEt2", "count": 1, "distances_Å": {"Ti–N": 1.858}, "bond_order": 1.14, "relaxed_force_constant_N_per_m": 361, "ligand's_intrinsic_charge_e": -0.21}], "angles_degrees": {"Cl–Ti–Cl": [124], "Cl–Ti–N": [118]}, "centre's_charge_e": {"intrinsic": 1.15, "Bader": 1.76}, "centre's_intrinsic_spin_population": 1.11, "dipole_moment_D": 4.14, "highest_filled_level_eV": -6.34, "orbital_gap_eV": 4.36, "zero_point_energy_kJ_per_mol": 371.1, "entropy_at_298_K_J_per_mol_K": 464, "strongest_harmonic_infrared_bands_[cm⁻¹,km/mol]": [[398, 75], [482, 128], [925, 71], [1039, 65], [3134, 86]], "atoms_Å": "Ti 0.000 0.000 0.000; Cl -1.500 0.423 1.595; Cl 1.147 1.588 -1.063; C 2.427 -2.899 -1.150; C 1.188 -2.128 -1.573; N 0.311 -1.771 -0.468; C -0.311 -2.872 0.252; C -1.270 -3.695 -0.592; H 3.000 -2.334 -0.412; H 2.177 -3.869 -0.718; H 3.067 -3.080 -2.015; H 1.495 -1.205 -2.072; H 0.627 -2.702 -2.319; H 0.464 -3.520 0.676; H -0.853 -2.453 1.104; H -1.744 -4.461 0.024; H -2.053 -3.062 -1.015; H -0.760 -4.202 -1.413"}}, {"species": "Cl", "name": "chlorine atom", "formula": "Cl", "smiles": "[Cl]", "spin": "doublet", "⟨S²⟩_in_ωB97M-V": 0.752}], "run_times": ["search over shapes, conformers and spins, with the learned potential OrbMol-v2, 2 runs (18 to 19 atoms): 112 to 162 s each on 4 vCPUs (AMD EPYC).", "PBE0-D3(BJ) relaxations and vibrations, in the DFT code, 2 runs (18 to 19 atoms): 720 to 2,548 s each on 8 vCPUs (AMD EPYC, Intel Xeon).", "single points in four functionals, with PBE0's charges and bond orders, in the DFT code, 2 runs (18 to 19 atoms): 221 to 352 s each on 8 vCPUs (AMD EPYC).", "PBE0-D3(BJ) relaxations and vibrations, in the DFT code (1 atoms): 5 s on 4 vCPUs (Intel Xeon).", "single points in four functionals, with PBE0's charges and bond orders, in the DFT code (1 atoms): 7 s on 4 vCPUs (Intel Xeon).", "CCSD(T) in a triple-zeta basis, and MP2 in a quadruple-zeta one, in the DFT code (19 atoms): 597 s on 32 vCPUs (AMD EPYC).", "CCSD(T) in a triple-zeta basis, and MP2 in a quadruple-zeta one, in the DFT code (18 atoms): 183 s on one H200.", "CCSD(T) in a triple-zeta basis, and MP2 in a quadruple-zeta one, in the DFT code (1 atoms): 4 s on 4 vCPUs (AMD EPYC).", "PBE0-D3(BJ) single points of the two unrelaxed fragments, in the DFT code (18 atoms): 23 s on 8 vCPUs (AMD EPYC)."]}